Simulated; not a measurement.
{"formula": "Ba2GeO4", "space_group": "P2_1/m", "property": "elastic stiffness", "method": {"name": "r²SCAN, from the stresses under strains of about 1% with the atoms relaxed, at 0 K", "program": "dft", "known_error": "In our tests of r²SCAN on semiconductors and insulators without moments, the bulk modulus was typically 6% from the measured one (167 crystals), and the shear modulus 4%, mostly too high (57)."}, "notes": ["The constants are the independent ones, in Voigt's notation, with x along a and y in the plane of a and b.", "The first three moduli are a polycrystal's, as Hill's means of Reuss's and Voigt's bounds, and they give the sound speeds and the Debye temperature. The hydrostatic bulk modulus is a single crystal's, in the limit of zero pressure. The minimum conductivity is Cahill's estimate of what vibrations alone would carry in the same solid fully disordered, at high temperature, and isn't the crystal's.", "An elastically stable crystal can still have unstable vibrations.", "The remaining notes are on the crystal's structure and ground state.", "The gap in r²SCAN is typically 20 to 30% too narrow, by our tests."], "caution": "The crystal's structure or ground state is in some doubt; see the notes after the results.", "values": {"bulk_modulus_GPa": 50.6, "shear_modulus_GPa": 18.4, "young_modulus_GPa": 49.3, "poisson_ratio": 0.34, "elastically_stable": true, "elastic_constants_GPa": {"C11": 83.2, "C12": 32.4, "C13": 49.3, "C22": 69.8, "C23": 42.1, "C33": 87.7, "C44": 20.4, "C55": 29.3, "C66": 13.3, "C15": -23.0, "C25": -2.1, "C35": -15.0, "C46": -5.9}, "density_g_per_cm3": 5.41, "hydrostatic_bulk_modulus_GPa": 47.0, "bulk_modulus_bounds_GPa": [47.0, 54.3], "shear_modulus_bounds_GPa": [16.5, 20.4], "universal_anisotropy_index": 1.3, "bulk_over_shear_modulus": 2.75, "young_moduli_along_x_y_z_GPa": [44.8, 45.8, 48.5], "linear_compressibilities_along_x_y_z_per_TPa": [9.27, 7.83, 4.13], "longitudinal_sound_speed_km_per_s": 3.73, "transverse_sound_speed_km_per_s": 1.85, "mean_sound_speed_km_per_s": 2.07, "debye_temperature_K": 235, "minimum_lattice_thermal_conductivity_W_per_m_K": 0.6}, "measured": ["Measured on Ba2GeO4 (orthorhombic, Pnma): density 5.71 g/cm³."], "structure": {"cell": {"a": 5.906, "b": 6.03, "c": 7.546, "beta": 109.91}, "sites": [["Ba", "2e", 0.1846, 0.25, 0.0219], ["Ba", "2e", 0.3022, 0.25, 0.5712], ["Ge", "2e", 0.7638, 0.25, 0.211], ["O", "2e", 0.5596, 0.25, 0.3355], ["O", "2e", 0.6196, 0.25, 0.9628], ["O", "4f", 0.0413, 0.5193, 0.7292]], "relaxed_in": "r²SCAN", "starting_structure": "a calculated one from the Alexandria database"}, "ground_state": {"method": "r²SCAN", "program": "dft", "energy_above_hull_meV_per_atom": 72, "magnetic_order": "none"}, "notes_on_the_results": {"notes": ["The remaining notes are on the crystal's structure and ground state.", "The crystal lies 72 meV per atom above another structure of this formula, one from the Materials Project in space group P2_1/c."]}, "run_times": {"this_property": ["r²SCAN relaxation in a fixed cell for the elastic constants, 9 runs (14 atoms, 80 k-points): from 9 s (2 steps) to 20 s (5 steps) on 16 vCPUs (AMD EPYC), summing to 2.0 min."]}}